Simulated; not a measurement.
{"material": "amorphous Ge₂₂Sb₁₈Se₆₀", "family": "infrared chalcogenide glasses", "design": {"base": "Se", "second": "Sb", "second_percent": 18, "third": "Ge", "third_percent": 22, "fourth": null, "fourth_percent": 0}, "nominal_atomic_percent": {"Ge": 22.0, "Sb": 18.0, "Se": 60.0}, "method": "One cell of this glass, which learned potentials quenched from the melt and DFT then relaxed. One cell's values scatter about the glass's. The melts were cooled under a load, which was chosen to bring six trial glasses near their measured densities. So fast a quench leaves more disorder than a real glass has, and the composition may really crystallise or unmix. VASP then calculated the cells in r²SCAN+rVV10 at one k-point, without spin. A cell counts as relaxed if no force is over 0.15 eV/Å. A learned potential proposes how the ions follow a strain or a field, and directions in which it slides are pinned. That can leave one cell's modulus a fifth too high. The moduli are Voigt's averages, an upper bound. Neighbours are counted within 0.4 Å of the sum of their covalent radii but not across four-membered rings, and their means are over the atoms. The mean bond length averages each kind of bond's median. The formation energy is from the elements' crystals and molecules, whose runs had their own cutoff and k-meshes, with no correction. The electrons' responses are plain r²SCAN's. The spectrum is of independent electrons on a finer mesh, with the empty bands raised by HSE06's shift. Tauc's line is fitted where α is 100,000 to 400,000 per cm. The index is at 1550 nm, from that spectrum alone. The index leaves out the defects' absorption, below the Tauc gap or under 0.25 eV in r²SCAN. A nearly gapless cell's index can be a fifth from the others'.", "check_against_measurements": {"summary": "Against measurements on chalcogenide films and glasses, this method's mean error, and its root-mean-square error in a change, were: density 3% low and 4% (32 cases, and 1 with no value); Young's modulus 14% low and 20% (32 cases); index 7% high and 11% (18 cases); dielectric constant κ 4% high and 24% (8 cases, and 2 with no value); Tauc gap 22% low and 29% (27 cases). Over amorphous materials of all sorts, they were 1% high and 2% for 50 bond lengths, and 1% high and 13% for 53 coordination numbers. Between like materials the Tauc gap did no better than predicting no change. There were too few cases to judge dielectric constant κ. No formation energy or thermal conductivity was compared.", "properties": {"density": {"bar": "met", "least_change_taken_as_resolved": "10%"}, "Young's modulus": {"bar": "missed, with an error in a change of 20%, against a bar of 13% and 44% for predicting no change", "least_change_taken_as_resolved": "22%"}, "refractive index": {"bar": "missed, with an error in a change of 11%, against a bar of 3.5% and 22% for predicting no change", "least_change_taken_as_resolved": "13%"}, "mean bond length": {"bar": "missed, with an error in a change of 2.7% among films, against a bar of 2% and 22% for predicting no change", "least_change_taken_as_resolved": "4%"}, "mean coordination number": {"bar": "missed, with an error in a change of 13% (15% among films), against a bar of 10% and 69% for predicting no change", "least_change_taken_as_resolved": "17%"}}, "failed": {"Tauc gap, between like materials": "an error in a change of 29%, against a bar of 9% and 24% for predicting no change"}}, "atoms_in_the_cell": {"Ge": 22, "Sb": 18, "Se": 60}, "density_g_per_cm3": 4.755, "youngs_modulus_gpa": 20.28, "mean_coordination": 2.7, "mean_bond_length_angstrom": 2.498, "formation_energy_ev_per_atom": -0.197, "static_dielectric_constant": 16.159, "refractive_index": 2.937, "tauc_gap_ev": 1.515, "bulk_modulus_gpa": 15.044, "shear_modulus_gpa": 7.951, "electronic_dielectric_constant": 8.136, "hse06_gap_between_levels_at_gamma_ev": 1.463, "failures": [], "structure_from_the_learned_potential": {"cubic_cell_side_angstrom": 14.323, "positions_angstrom": {"Ge": [[9.355, 13.186, 2.983], [4.606, 8.001, 10.137], [12.687, 9.203, 8.707], [0.544, 1.203, 2.814], [1.026, 9.565, 1.456], [1.721, 8.744, 11.293], [14.291, 6.457, 3.069], [11.407, 6.374, 7.497], [9.263, 2.167, 4.559], [12.903, 3.644, 4.733], [6.373, 12.908, 12.307], [7.039, 13.756, 5.763], [5.781, 1.526, 13.588], [10.267, 4.048, 10.503], [4.168, 4.609, 8.815], [1.541, 12.302, 3.677], [8.987, 7.178, 1.061], [3.048, 2.751, 1.651], [1.992, 12.328, 13.83], [4.479, 10.681, 2.339], [1.475, 1.94, 11.3], [8.852, 0.574, 11.377]], "Sb": [[2.378, 1.504, 8.792], [11.369, 7.067, 12.032], [2.649, 4.403, 12.132], [13.507, 12.605, 6.58], [10.036, 11.372, 10.616], [11.346, 0.496, 8.931], [7.106, 10.227, 5.107], [4.677, 7.384, 5.472], [6.127, 4.67, 0.943], [8.532, 9.442, 9.091], [8.642, 7.61, 11.277], [11.094, 10.291, 2.471], [1.163, 12.301, 10.282], [13.398, 2.94, 12.068], [6.084, 10.21, 13.051], [8.232, 5.842, 4.298], [0.741, 6.654, 6.294], [6.335, 2.784, 7.003]], "Se": [[5.138, 1.536, 1.543], [10.712, 12.388, 8.246], [2.457, 2.119, 3.876], [11.175, 0.162, 11.574], [13.898, 0.027, 8.527], [14.277, 13.3, 2.258], [3.186, 13.378, 9.1], [6.889, 8.104, 6.668], [3.322, 9.174, 0.973], [13.042, 7.479, 4.818], [1.694, 13.081, 5.876], [9.455, 5.751, 9.086], [0.105, 10.354, 7.554], [7.907, 0.197, 13.653], [13.363, 6.96, 8.971], [13.206, 4.44, 2.532], [3.715, 7.475, 12.263], [5.924, 6.704, 3.312], [0.241, 5.192, 12.667], [10.386, 4.641, 12.754], [1.075, 1.976, 0.589], [11.109, 7.786, 0.2], [0.698, 14.014, 12.232], [5.982, 9.974, 10.163], [6.269, 3.674, 12.815], [5.894, 6.076, 9.506], [4.464, 10.05, 4.722], [4.463, 0.069, 12.288], [3.613, 12.852, 2.66], [5.087, 0.73, 6.096], [9.223, 4.996, 2.031], [6.872, 11.846, 7.123], [10.493, 11.817, 4.557], [10.634, 3.872, 5.557], [9.87, 1.153, 2.505], [9.036, 0.605, 6.34], [6.577, 10.856, 1.373], [13.062, 1.337, 4.357], [4.307, 4.362, 6.424], [3.412, 4.964, 0.924], [12.314, 10.001, 10.911], [2.094, 6.166, 4.017], [6.999, 13.185, 3.464], [14.308, 4.161, 6.553], [2.909, 10.995, 11.817], [9.079, 8.608, 2.999], [0.812, 10.059, 3.779], [8.626, 9.788, 13.013], [1.978, 4.877, 9.555], [2.732, 8.625, 8.919], [7.148, 3.311, 4.335], [14.265, 10.86, 14.165], [6.885, 7.022, 14.235], [9.931, 12.093, 0.968], [10.778, 8.88, 7.333], [4.833, 2.437, 9.556], [0.038, 7.487, 0.966], [12.42, 3.459, 9.691], [8.476, 2.504, 10.083], [7.522, 13.296, 10.19]]}}, "structure_relaxed_by_dft": {"cubic_cell_side_angstrom": 14.388, "positions_angstrom": {"Ge": [[9.391, 13.122, 3.073], [4.673, 7.994, 10.236], [12.774, 9.327, 8.682], [0.574, 1.306, 2.822], [0.966, 9.679, 1.383], [1.722, 8.761, 11.281], [14.299, 6.567, 2.972], [11.456, 6.528, 7.375], [9.266, 2.102, 4.666], [12.894, 3.714, 4.685], [6.475, 12.934, 12.54], [6.989, 13.773, 5.792], [5.842, 1.287, 13.954], [10.367, 4.093, 10.225], [4.212, 4.609, 8.883], [1.586, 12.398, 3.612], [9.023, 7.156, 1.125], [3.058, 2.916, 1.716], [2.083, 12.39, 13.796], [4.486, 10.629, 2.345], [1.412, 1.904, 11.289], [9.051, 1.038, 11.805]], "Sb": [[2.336, 1.471, 8.743], [11.284, 7.053, 12.021], [2.713, 4.305, 12.052], [13.668, 12.717, 6.567], [10.089, 11.626, 10.659], [11.419, 0.636, 8.917], [7.048, 10.246, 5.324], [4.686, 7.342, 5.519], [6.275, 4.553, 0.978], [8.581, 9.596, 9.133], [8.581, 7.764, 11.346], [11.161, 10.242, 2.547], [1.158, 12.363, 10.253], [13.393, 2.936, 12.056], [6.025, 10.296, 13.087], [8.259, 5.83, 4.476], [0.737, 6.792, 6.193], [6.367, 2.734, 7.097]], "Se": [[5.005, 1.546, 1.773], [10.629, 12.569, 8.275], [2.366, 2.344, 3.953], [11.462, 0.183, 11.426], [14.06, 14.342, 8.579], [0.037, 13.463, 2.194], [3.241, 13.467, 9.191], [6.743, 8.131, 6.921], [3.254, 9.237, 0.915], [13.115, 7.652, 4.74], [1.751, 13.205, 5.812], [9.591, 5.959, 9.002], [0.163, 10.438, 7.51], [7.545, 14.061, 0.0], [13.465, 7.057, 8.83], [13.086, 4.592, 2.505], [3.666, 7.498, 12.317], [6.027, 6.708, 3.386], [0.349, 5.136, 12.693], [10.308, 4.608, 12.534], [1.057, 2.207, 0.648], [11.13, 7.649, 0.181], [0.701, 14.075, 12.235], [6.014, 10.015, 10.233], [6.489, 3.352, 13.022], [5.935, 5.996, 9.732], [4.445, 10.008, 4.736], [4.517, 14.386, 12.482], [3.702, 12.848, 2.642], [5.088, 0.787, 6.011], [9.298, 5.042, 2.22], [6.631, 11.963, 7.244], [10.567, 11.767, 4.633], [10.67, 3.786, 5.685], [9.8, 1.056, 2.608], [9.02, 0.503, 6.407], [6.588, 10.614, 1.423], [13.066, 1.414, 4.25], [4.423, 4.434, 6.48], [3.61, 5.041, 0.869], [12.394, 10.124, 10.851], [2.046, 6.283, 3.887], [7.02, 12.972, 3.548], [14.306, 4.294, 6.475], [2.919, 11.02, 11.794], [9.073, 8.672, 3.012], [0.787, 10.177, 3.724], [8.581, 9.794, 13.113], [1.99, 4.871, 9.545], [2.825, 8.582, 8.942], [7.194, 3.329, 4.434], [14.318, 11.005, 14.16], [6.994, 6.876, 14.291], [10.05, 12.091, 1.053], [10.836, 9.049, 7.334], [4.823, 2.398, 9.572], [14.345, 7.604, 0.863], [12.642, 3.58, 9.641], [8.89, 2.363, 9.636], [7.729, 13.552, 10.584]]}}, "run_times": ["melt and quench on a learned NEP in LAMMPS, and an anneal on PET-MAD-S 1.6, 6 runs (100 atoms): 854 to 956 s each on 4 vCPUs (AMD EPYC).", "r²SCAN+rVV10 relaxation in VASP, 6 runs (100 atoms): 924 to 1,416 s each on 16 vCPUs (AMD EPYC, Intel Xeon).", "r²SCAN response to a field in VASP, 4 runs (100 atoms): 1,661 to 2,506 s each on 16 vCPUs (AMD EPYC, Intel Xeon).", "r²SCAN+rVV10 force constants in VASP, 4 runs (100 atoms): 514 to 624 s each on 16 vCPUs (AMD EPYC, Intel Xeon).", "r²SCAN+rVV10 elastic constants in VASP, 5 runs (100 atoms): 620 to 1,216 s each on 16 vCPUs (AMD EPYC, Intel Xeon).", "HSE06 levels in VASP, 4 runs (100 atoms): 146 to 219 s each on 16 vCPUs (AMD EPYC, Intel Xeon).", "r²SCAN optical spectrum in VASP, 4 runs (100 atoms): 461 to 686 s each on 16 vCPUs (AMD EPYC, Intel Xeon).", "r²SCAN+rVV10 elastic constants in VASP, with no result: 977 s on 16 vCPUs (Intel Xeon)."]}